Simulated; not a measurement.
{"formula": "BiRhF6", "space_group": "R-3", "property": "effective masses", "method": {"name": "r²SCAN without spin–orbit coupling or phonons, as the bare bands' conductivity masses, averaged over each edge's carriers at 300 K", "program": "The DFT code and BoltzTraP2 26.3.1"}, "notes": ["A carrier's mass is the harmonic mean over directions.", "The distance to the next band is the least at one k-point, among the states within 0.1 eV of the edge.", "Spin–orbit coupling on its heavy atoms can change the masses markedly.", "Coordinates of k are in the reciprocal axes of the conventional cell.", "The remaining notes are on the crystal's structure and ground state.", "Without spin–orbit coupling, the gap in r²SCAN of a compound of Pb, Bi or Po can be far wider than the real one, as it is in PbTe and Bi₂Te₃.", "With spin–orbit coupling a gap in r²SCAN is usually too narrow, so it needn't be nearer the real one than the gap without."], "caution": "Some of these results are doubtful; see the notes after them.", "structure": {"cell": {"a": 5.232, "c": 14.912}, "sites": [["Bi", "3a", 0, 0, 0], ["Rh", "3b", 0, 0, 0.5], ["F", "18f", -0.0088, 0.3009, 0.5784]], "relaxed_in": "r²SCAN", "starting_structure": "a calculated one from the Alexandria database"}, "values": {"electron_mass_mₑ": 1.1, "electron_masses_by_direction_mₑ": {"in the ab plane": 1.1, "along c": 1.2}, "electron_density_of_states_mass_mₑ": 2.9, "effective_density_of_conduction_states_at_300_K_per_cm3": 1.3e+20, "conduction_bottom_at": "zone-boundary point k = (0.5, 0, 0.5)", "distance_to_the_next_conduction_band_eV": 0.3, "hole_mass_mₑ": 3.6, "hole_masses_by_direction_mₑ": {"in the ab plane": 4.0, "along c": 3.0}, "hole_density_of_states_mass_mₑ": 7.2, "effective_density_of_valence_states_at_300_K_per_cm3": 4.9e+20, "valence_top_at": "zone-boundary point k = (0, 0.5, 1)", "distance_to_the_next_valence_band_eV": 0.11}, "ground_state": {"method": "r²SCAN", "program": "dft", "energy_above_hull_meV_per_atom": 53, "magnetic_order": "none"}, "notes_on_the_results": {"notes": ["The gap of these bands, 2.04 eV, is well under HSE06's with spin–orbit coupling, 3.42, but HSE06 can overstate the gaps of such compounds, so either may be the nearer."], "on_the_method": {"known_error": "We have no test on bands as narrow as its holes', whose masses depend strongly on the functional, and whose real carriers often hop as small polarons."}}, "run_times": {"this_property": ["r²SCAN single point with band energies (8 atoms, 98 k-points, bands at 78 k-points): 10 s on 4 vCPUs (AMD EPYC).", "r²SCAN single point with band energies, 4 runs (8 atoms, 98 k-points): from 7 s (bands at 302 k-points) to 10 s (bands at 267 k-points) on 16 vCPUs (AMD EPYC), summing to 35 s.", "BoltzTraP2, band interpolation and Boltzmann transport (8 atoms, 5 bands, 607 irreducible k-points): 13 s on 4 vCPUs (Intel Xeon).", "Together these used 11 vCPU-minutes."]}}